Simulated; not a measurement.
{"formula": "BaFe3(PO4)3", "space_group": "Imma", "property": "electric field gradients and quadrupole couplings", "method": {"name": "r²SCAN+U (U = 2.5 eV on Fe)", "program": "dft", "known_error": "In our tests on 74 crystals, none a known magnet or with a U, 83 quadrupole couplings lay typically 10% from the measured ones, but small ones can be far off, and in four salts with nearly degenerate d orbitals Fe's Mössbauer splittings were mostly 1.6 to 3 times too large."}, "notes": ["The gradients are for atoms at rest. Vzz is the tensor's principal value of largest size. A coupling is the size of eQVzz/h, for the isotope's tabulated quadrupole moment Q (Stone, IAEA, INDC(NDS)-0833, 2021). A site's number counts its element's sites in the structure's order.", "The gradients are those of the magnetic state, whose order, uneven filling of the orbitals or slight distortion can give a site a gradient or an asymmetry that the structure's symmetry forbids. Where it makes a site's atoms differ, the largest is given. An NQR line leaves out the hyperfine field of that order, which would split it.", "The remaining notes are on the crystal's structure and ground state.", "In our tests on oxides, the gap in r²SCAN with a U missed measured ones by 0.5 eV on average, and was about as often too wide as too narrow.", "r²SCAN+U can choose the wrong magnetic order, or give one to a crystal that really has none."], "caution": "The crystal's structure or ground state is in some doubt; see the notes after the results.", "structure": {"cell": {"a": 10.582, "b": 13.516, "c": 6.641}, "sites": [["Ba", "4e", 0, 0.25, 0.3913], ["Fe", "4a", 0, 0, 0], ["Fe", "8g", 0.25, 0.6319, 0.25], ["P", "4e", 0, 0.25, 0.8964], ["P", "8g", 0.25, 0.0716, 0.25], ["O", "8h", 0, 0.1563, 0.0269], ["O", "8i", 0.1174, 0.25, 0.7578], ["O", "16j", 0.1378, 0.0014, 0.7942], ["O", "16j", 0.2164, 0.1339, 0.4336]], "relaxed_in": "r²SCAN+U (U = 2.5 eV on Fe)", "starting_structure": "a calculated one from the Materials Project"}, "values": {"sites": {"Ba": {"Vzz_1e21_V_per_m2": 12.4, "asymmetry": 0.18, "isotope": "137Ba", "quadrupole_coupling_size_MHz": 70.9, "highest_NQR_line_MHz": 35.7}, "Fe1": {"Vzz_1e21_V_per_m2": 7.28, "asymmetry": 0.53}, "Fe2": {"Vzz_1e21_V_per_m2": 19.3, "asymmetry": 0.3}, "P1": {"Vzz_1e21_V_per_m2": -0.78, "asymmetry": 0.6}, "P2": {"Vzz_1e21_V_per_m2": -2.93, "asymmetry": 0.6}, "O1": {"Vzz_1e21_V_per_m2": 9.52, "asymmetry": 0.42, "Vzz_axis": "towards a neighbouring P", "isotope": "17O", "quadrupole_coupling_size_MHz": 5.9, "highest_NQR_line_MHz": 1.71}, "O2": {"Vzz_1e21_V_per_m2": 7.96, "asymmetry": 0.34, "Vzz_axis": "towards a neighbouring P", "isotope": "17O", "quadrupole_coupling_size_MHz": 4.93, "highest_NQR_line_MHz": 1.45}, "O3": {"Vzz_1e21_V_per_m2": 8.89, "asymmetry": 0.7, "Vzz_axis": "towards a neighbouring P", "isotope": "17O", "quadrupole_coupling_size_MHz": 5.5, "highest_NQR_line_MHz": 1.53}, "O4": {"Vzz_1e21_V_per_m2": 9.26, "asymmetry": 0.3, "Vzz_axis": "towards a neighbouring P", "isotope": "17O", "quadrupole_coupling_size_MHz": 5.73, "highest_NQR_line_MHz": 1.69}}}, "ground_state": {"method": "r²SCAN+U", "program": "dft", "energy_above_hull_meV_per_atom": 0, "magnetic_order": "ferrimagnetic", "kind_of_order_is_decided_in_this_method": false}, "notes_on_the_results": {"notes": ["By Löwdin's projections, O1's p orbital along the axis of Vzz holds 1.58 electrons, and the two across it 1.78 each on average; O3's p orbital along the axis of Vzz holds 1.58 electrons, and the two across it 1.79 each on average; O4's p orbital along the axis of Vzz holds 1.57 electrons, and the two across it 1.79 each on average. These counts move charge from anions to cations, so they compare only between sites with like neighbours, and to about 0.03 electron. In our tests such counts followed large changes of a gradient, but not always those of about 10%.", "The remaining notes are on the crystal's structure and ground state.", "The magnetic order is undecided, since the lowest states are too close to rank with confidence.", "The gap depends on the order: in r²SCAN+U and on the same k-points, another state, with opposed spins and no net moment, has a gap that is 0.17 eV wider.", "The electrons with a U may settle in several states, and this is the lowest that a search found in this cell."]}, "run_times": {"this_property": ["r²SCAN+U single point with electric field gradients (38 atoms, 96 k-points, spin-polarised): 54 s on 16 vCPUs (AMD EPYC).", "r²SCAN+U single point (38 atoms, 96 k-points, spin-polarised): 67 s on 16 vCPUs (AMD EPYC).", "Together these used 32 vCPU-minutes."]}}